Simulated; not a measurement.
{"material": "amorphous SiO₂/largely crystalline HfO₂ with an oxide layer of 75% Al and 25% Hg", "family": "dipole layers between amorphous silica and largely crystalline hafnia", "design": {"dopant": "Al", "codopant": "Hg", "share": 25}, "added_cations_1e14_per_cm2": {"Al": 5.44, "Hg": 1.81}, "method": "Learned potentials made this structure. NEP89 quenched the two films, and PET-MAD relaxed them, and then, with every mass set to 25 u, melted the middle of the stack at 5000 K, held it at 3200 K for 4.5 ps, cooled it to 1400 K in 9 ps and then to 100 K, and relaxed it. r²SCAN at 500 eV (PAW, Γ point, dipole correction) then relaxed it for up to 12 steps, towards 0.12 eV/Å. Atoms tagged 0 stayed where the potentials put them, and those tagged 2 moved as one body. The undoped stacks' and crystalline oxides' values were calculated beforehand in the DFT code, with the same PAW files. A threshold shift is the vacuum step of a blank, which is the same stack with a layer of HfO₂, less this stack's.", "check_against_measurements": "This method missed its check: for six elements, differences between mean shifts were 0.32 V off, where 0.25 was allowed and predicting no change gives 0.44. That supports a large change's direction, and not its size. The other quantities are unchecked. Measured with Al alone, in other stacks: +40 mV for each 10¹⁴/cm² (Suarez-Segovia et al., IEEE Electron Device Letters), and +0.12 V for 0.56 nm of its oxide (Zheng et al., IEEE Transactions on Electron Devices, 2022). No measured shift was compared for Hg.", "limits": "There is no silicon channel, gate metal or fixed charge, and the layer was put at the interface by hand. The potentials have no explicit long-range electrostatics. PET-MAD's energies favour large dipoles more than r²SCAN's do, so it probably exaggerates differences between layers. The slab's free faces can set its gap. The melt's height is fixed by an assumed volume for each oxide, which the added thickness mostly repeats.", "note": "This is one small glass. Its step scatters from glass to glass by 0.6 to 1.2 V, depending on the layer, so only the mean of many is a prediction. A state's shares are as the DFT code divides it among the atoms, and another division would give other shares.", "zero_of_the_shifts": "The blank only adds HfO₂ to HfO₂, which should shift nothing, yet its vacuum step lies 0.26 ± 0.05 V from that of the stack with no layer, for an unknown cause. So the zero of these shifts is unsure by about that much, and those from the blank were mostly more negative than the measured ones.", "threshold_shift_of_all_cells_V": {"mean": -0.363, "standard_error": 0.088, "cells": 101, "mean_from_the_stack_with_no_layer": -0.082}, "r2SCAN": {"vacuum_step_hafnia_less_silica_eV": -0.731, "slab_gap_eV": 0.388, "highest_filled_state_shares": {"O": 0.92, "Si": 0.01, "Hf": 0.04, "Al": 0.0, "Hg": 0.03}, "lowest_empty_state_shares": {"O": 0.51, "Si": 0.02, "Hf": 0.02, "Al": 0.0, "Hg": 0.46}, "threshold_shift_V": -0.634, "largest_force_left_eV_per_angstrom": 0.688, "dopants": {"Al": {"effective_coordination_number": 3.96, "oxygen_bond_angstrom": 1.757, "share_of_its_oxygens_on_Si": 0.33, "share_of_its_oxygens_on_Hf": 0.67}, "Hg": {"effective_coordination_number": 3.09, "oxygen_bond_angstrom": 2.302, "share_of_its_oxygens_on_Si": 0.83, "share_of_its_oxygens_on_Hf": 0.67}}, "Si_O_Si_bridges": 39, "oxygens_on_one_Si": 17, "O_O_bonds": 0}, "structure_from_the_learned_potentials": {"cell_angstrom": [10.5, 10.5, 29.0], "elements": "O O O O O Si Si O Si Si Si Si O O O O O O Si O O O Si O Si Si O Si Si O O O O O O Si O O O O Si O O O O Si Si Si O O O Si Si Si O O O O O O O Si O O O Si O O Si Si O O Hf O O O Hf Hf O O O O Hf O O Hf O O Hf O Hf O O O Hf O O O O O Hf Hf O O O O O O O Hf O O O O O O O Hf Hf Hf Hf O O O O O Hf O O Hf Hf O O Hf Hf O O Hf Hf O Hf Hf O O O Al Al Hg O Al O O O O Al O O O O O Al Al Hg", "tags": "0001110111010010110000111011001110100011000101001010110000100111100011111221121121211121112222111222211222222112111211222111222222121121121112211111111111111111111", "positions_angstrom": [[0.65, 7.372, 8.819], [7.923, 1.244, 9.048], [8.606, 9.774, 6.035], [1.932, 2.991, 11.032], [2.677, 0.26, 11.282], [7.524, 7.035, 10.221], [7.054, 9.508, 6.478], [6.236, 8.006, 10.49], [8.19, 2.847, 9.438], [4.713, 8.337, 10.855], [3.577, 5.791, 7.41], [3.904, 0.445, 10.25], [9.646, 9.429, 8.343], [1.666, 3.479, 5.483], [8.888, 7.928, 10.299], [0.365, 2.667, 7.581], [0.174, 3.848, 12.843], [1.586, 5.657, 11.292], [6.63, 6.561, 7.213], [2.725, 1.775, 7.105], [2.504, 6.864, 6.811], [7.392, 6.573, 8.658], [3.497, 3.007, 10.907], [0.122, 1.108, 11.394], [7.327, 1.953, 14.189], [6.426, 0.661, 8.785], [5.747, 0.689, 10.352], [1.234, 5.191, 12.849], [10.016, 9.482, 6.775], [9.395, 3.806, 5.71], [9.494, 3.247, 10.221], [7.646, 5.909, 11.342], [3.784, 1.946, 9.647], [0.58, 0.2, 6.592], [7.01, 1.485, 12.628], [1.262, 1.297, 7.594], [8.175, 3.65, 8.023], [7.003, 2.709, 5.784], [6.855, 3.072, 10.424], [3.711, 7.111, 10.715], [0.353, 3.848, 6.434], [1.536, 0.612, 9.023], [5.041, 6.431, 7.502], [4.638, 2.373, 11.946], [3.737, 4.37, 6.664], [3.971, 8.88, 13.849], [5.783, 1.675, 6.093], [3.136, 2.977, 6.099], [2.236, 3.919, 18.45], [4.432, 2.27, 5.366], [3.42, 10.337, 14.287], [7.929, 3.869, 6.437], [2.976, 5.717, 10.445], [1.167, 0.221, 10.616], [6.676, 9.743, 8.051], [6.801, 7.912, 6.308], [5.627, 1.62, 7.728], [6.175, 0.134, 5.651], [4.66, 8.987, 12.331], [0.434, 5.36, 7.051], [0.163, 8.031, 6.358], [10.182, 8.46, 9.536], [0.634, 9.203, 10.594], [2.586, 4.516, 13.434], [4.192, 9.453, 9.707], [0.928, 6.899, 7.264], [2.892, 5.455, 8.841], [7.207, 5.324, 6.326], [6.136, 2.042, 11.432], [9.382, 5.425, 16.014], [4.014, 4.524, 10.829], [8.102, 5.428, 14.968], [1.949, 0.155, 15.588], [1.525, 0.133, 21.621], [10.27, 8.238, 23.631], [6.608, 6.651, 20.011], [3.298, 2.372, 18.07], [3.272, 1.55, 22.104], [5.169, 8.413, 14.902], [10.284, 1.163, 19.997], [6.774, 0.18, 23.576], [10.438, 4.278, 15.64], [10.27, 6.798, 22.108], [7.944, 0.236, 17.645], [8.424, 7.388, 18.341], [5.08, 5.311, 19.486], [5.021, 7.913, 21.817], [3.335, 6.207, 19.951], [1.525, 10.469, 19.451], [5.075, 0.783, 17.864], [5.022, 9.386, 23.206], [8.533, 5.384, 21.622], [3.272, 0.181, 23.577], [8.519, 7.91, 21.82], [4.859, 10.065, 19.46], [10.204, 4.323, 19.417], [5.339, 8.396, 18.024], [6.768, 8.239, 23.634], [5.021, 2.664, 21.814], [6.773, 5.429, 23.576], [5.022, 4.136, 23.205], [3.534, 4.511, 15.131], [4.78, 3.356, 19.08], [10.275, 5.43, 23.581], [3.272, 5.431, 23.579], [3.273, 8.24, 23.632], [8.533, 0.133, 21.622], [1.524, 5.383, 21.622], [10.274, 0.178, 23.579], [6.666, 4.543, 16.115], [3.79, 2.904, 16.218], [8.522, 2.662, 21.819], [1.172, 6.864, 18.033], [0.604, 6.336, 13.759], [7.017, 4.224, 19.677], [1.521, 7.911, 21.821], [8.436, 4.952, 17.312], [1.36, 7.468, 15.388], [3.27, 6.801, 22.106], [6.769, 6.8, 22.108], [1.522, 9.386, 23.207], [6.766, 2.739, 17.242], [2.831, 7.75, 13.897], [3.088, 9.229, 19.579], [5.027, 0.137, 21.621], [10.274, 2.989, 23.628], [8.522, 9.385, 23.206], [6.77, 2.99, 23.63], [1.525, 2.661, 21.817], [1.524, 4.135, 23.206], [8.591, 0.078, 19.459], [3.274, 2.989, 23.631], [10.324, 9.369, 18.903], [1.407, 5.438, 19.38], [6.771, 1.552, 22.106], [10.194, 6.776, 20.04], [6.943, 1.434, 19.974], [8.525, 4.135, 23.206], [4.398, 7.393, 16.449], [6.866, 9.372, 19.817], [8.617, 5.388, 19.395], [10.273, 1.548, 22.105], [5.023, 5.386, 21.62], [2.796, 6.014, 16.119], [1.982, 0.779, 17.622], [6.851, 7.933, 18.825], [10.427, 2.945, 14.517], [7.645, 9.161, 14.466], [5.19, 5.567, 15.13], [10.174, 7.69, 18.405], [8.886, 2.192, 14.308], [1.155, 1.785, 14.873], [6.417, 3.206, 14.607], [9.993, 6.902, 16.209], [0.228, 2.841, 11.354], [5.543, 5.763, 17.575], [2.84, 8.621, 16.456], [6.847, 0.678, 15.144], [0.609, 9.311, 15.233], [3.241, 1.271, 19.937], [6.585, 0.995, 16.879], [6.44, 2.758, 18.981], [8.018, 6.947, 13.176]]}, "structure_after_r2SCAN": {"cell_angstrom": [10.5, 10.5, 29.0], "elements": "O O O O O Si Si O Si Si Si Si O O O O O O Si O O O Si O Si Si O Si Si O O O O O O Si O O O O Si O O O O Si Si Si O O O Si Si Si O O O O O O O Si O O O Si O O Si Si O O Hf O O O Hf Hf O O O O Hf O O Hf O O Hf O Hf O O O Hf O O O O O Hf Hf O O O O O O O Hf O O O O O O O Hf Hf Hf Hf O O O O O Hf O O Hf Hf O O Hf Hf O O Hf Hf O Hf Hf O O O Al Al Hg O Al O O O O Al O O O O O Al Al Hg", "tags": "0001110111010010110000111011001110100011000101001010110000100111100011111221121121211121112222111222211222222112111211222111222222121121121112211111111111111111111", "positions_angstrom": [[0.65, 7.372, 8.819], [7.923, 1.244, 9.048], [8.606, 9.774, 6.035], [1.968, 3.129, 10.876], [2.713, 0.3, 11.252], [7.491, 7.185, 10.14], [7.054, 9.508, 6.478], [6.331, 8.293, 10.286], [8.174, 2.852, 9.431], [4.786, 8.477, 10.665], [3.577, 5.791, 7.41], [3.893, 0.513, 10.175], [9.646, 9.429, 8.343], [1.666, 3.479, 5.483], [8.955, 7.838, 10.347], [0.365, 2.667, 7.581], [0.353, 3.919, 12.786], [1.799, 5.77, 11.323], [6.63, 6.561, 7.213], [2.725, 1.775, 7.105], [2.504, 6.864, 6.811], [7.392, 6.573, 8.658], [3.544, 3.088, 10.854], [0.203, 1.188, 11.427], [7.41, 1.99, 14.085], [6.426, 0.661, 8.785], [5.73, 0.719, 10.34], [1.529, 5.16, 12.834], [10.016, 9.482, 6.775], [9.395, 3.806, 5.71], [9.441, 3.277, 10.275], [7.21, 6.023, 11.206], [3.808, 2.02, 9.604], [0.58, 0.2, 6.592], [7.105, 1.569, 12.523], [1.262, 1.297, 7.594], [8.175, 3.65, 8.023], [7.003, 2.709, 5.784], [6.806, 3.114, 10.355], [3.903, 7.166, 10.571], [0.353, 3.848, 6.434], [1.536, 0.612, 9.023], [5.041, 6.431, 7.502], [4.649, 2.416, 11.926], [3.737, 4.37, 6.664], [4.393, 8.944, 13.72], [5.783, 1.675, 6.093], [3.136, 2.977, 6.099], [2.619, 3.79, 18.311], [4.432, 2.27, 5.366], [3.816, 10.333, 14.275], [7.929, 3.869, 6.437], [3.129, 5.775, 10.405], [1.188, 0.253, 10.621], [6.676, 9.743, 8.051], [6.801, 7.912, 6.308], [5.627, 1.62, 7.728], [6.175, 0.134, 5.651], [4.781, 9.138, 12.132], [0.434, 5.36, 7.051], [0.163, 8.031, 6.358], [10.198, 8.465, 9.538], [0.619, 9.249, 10.595], [2.862, 4.351, 13.294], [4.158, 9.553, 9.546], [0.928, 6.899, 7.264], [2.892, 5.455, 8.841], [7.207, 5.324, 6.326], [6.135, 2.069, 11.381], [9.69, 5.456, 15.869], [4.156, 4.575, 10.778], [8.352, 5.496, 14.874], [2.215, 0.153, 15.431], [1.898, 0.014, 21.398], [10.643, 8.119, 23.408], [6.921, 6.543, 19.768], [3.671, 2.26, 17.863], [3.646, 1.431, 21.881], [5.747, 8.385, 14.6], [10.644, 1.03, 19.755], [7.147, 0.061, 23.352], [10.739, 4.319, 15.499], [10.644, 6.679, 21.884], [8.28, -0.057, 17.36], [8.777, 7.288, 18.174], [5.401, 5.184, 19.324], [5.394, 7.794, 21.594], [3.675, 6.125, 19.7], [1.897, 10.347, 19.266], [5.43, 0.693, 17.693], [5.395, 9.267, 22.983], [8.906, 5.265, 21.398], [3.645, 0.062, 23.354], [8.892, 7.791, 21.596], [5.198, 9.98, 19.302], [10.554, 4.228, 19.148], [5.843, 8.258, 17.641], [7.141, 8.12, 23.41], [5.395, 2.545, 21.591], [7.146, 5.31, 23.353], [5.395, 4.017, 22.981], [4.118, 4.33, 14.777], [5.152, 3.234, 18.873], [10.648, 5.31, 23.358], [3.645, 5.312, 23.356], [3.646, 8.121, 23.408], [8.906, 0.014, 21.398], [1.897, 5.264, 21.399], [10.647, 0.059, 23.356], [6.963, 4.445, 16.108], [4.093, 2.84, 15.996], [8.896, 2.542, 21.596], [1.451, 6.669, 17.605], [1.065, 6.309, 13.821], [7.381, 4.13, 19.44], [1.894, 7.792, 21.597], [8.749, 4.915, 17.111], [1.803, 7.3, 15.496], [3.644, 6.682, 21.883], [7.143, 6.681, 21.884], [1.896, 9.267, 22.983], [7.164, 2.611, 17.071], [3.451, 7.663, 13.97], [3.47, 9.098, 19.353], [5.4, 0.018, 21.398], [10.647, 2.87, 23.405], [8.896, 9.266, 22.983], [7.144, 2.871, 23.407], [1.898, 2.542, 21.594], [1.898, 4.016, 22.983], [8.961, -0.042, 19.245], [3.648, 2.87, 23.407], [10.719, 9.26, 18.637], [1.783, 5.332, 19.155], [7.144, 1.432, 21.882], [10.625, 6.69, 19.777], [7.362, 1.316, 19.715], [8.899, 4.016, 22.982], [4.859, 7.21, 16.168], [7.211, 9.272, 19.615], [8.988, 5.299, 19.252], [10.647, 1.429, 21.881], [5.396, 5.267, 21.397], [3.311, 5.767, 15.857], [2.331, 0.689, 17.409], [7.214, 7.843, 18.634], [10.597, 2.958, 14.404], [8.044, 8.674, 15.252], [5.7, 5.613, 14.877], [10.515, 7.593, 18.167], [8.926, 2.493, 14.234], [1.182, 1.647, 14.714], [6.413, 3.241, 14.464], [10.157, 7.01, 16.022], [0.294, 2.915, 11.282], [5.833, 5.573, 17.354], [3.318, 8.388, 16.401], [7.058, 0.693, 15.001], [1.043, 9.154, 15.205], [3.625, 1.135, 19.697], [6.927, 0.862, 16.737], [6.804, 2.656, 18.813], [7.791, 5.939, 13.047]]}, "run_times": ["melt and quench of 2 cells with the learned potential PET-MAD, 64 runs (163 atoms): 2,232 to 5,127 s each on 4 vCPUs (AMD EPYC, Intel Xeon).", "r²SCAN relaxation, 123 runs (163 atoms): 96 to 1,731 s each on 16 vCPUs (AMD EPYC, Intel Xeon).", "HSE06 single point, 3 runs (163 atoms): 412 to 767 s each on 16 vCPUs (AMD EPYC, Intel Xeon)."]}